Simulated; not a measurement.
{"formula": "Cs2PuBr5Cl", "space_group": "I4mm", "property": "band gap", "method": {"name": "HSE06, without phonons or spin–orbit coupling", "program": "dft", "known_error": "We have no test on such magnets, and in our tests on four magnetic dioxides of actinides HSE06 missed the measured gap by 0.3 eV on average."}, "notes": ["Whether the gap is direct is judged in the zone of the magnetic cell, which is twice as large as the crystal's primitive cell and folds its bands.", "HSE06 with spin–orbit coupling isn't set up here for magnets.", "Spin–orbit coupling, which is left out, splits a partly filled f shell, and may change this gap markedly.", "The remaining notes are on the crystal's structure and ground state.", "A partly filled 5f shell has several states in r²SCAN, and a calculation can end in one that is up to 0.1 eV per atom above the lowest, with another gap and another ranking of the magnetic orders.", "r²SCAN puts the filled 5f levels of plutonium too high and the empty ones too low, so the real gap may be much wider than r²SCAN's, as it was by 1.5 to 2 eV in our tests of three dioxides.", "r²SCAN+rVV10 can choose the wrong magnetic order, or give one to a crystal that really has none."], "caution": "The crystal's structure or ground state is in some doubt; see the notes after the results.", "structure": {"cell": {"a": 7.708, "c": 10.843}, "sites": [["Cs", "4b", 0, 0.5, 0], ["Pu", "2a", 0, 0, 0.2475], ["Br", "2a", 0, 0, 0.5015], ["Br", "8c", 0.2525, 0.2525, 0.2506], ["Cl", "2a", 0, 0, 0.009]], "relaxed_in": "r²SCAN+rVV10", "starting_structure": "a calculated one from the Alexandria database"}, "values": {"band_gap_eV": 2.4, "gap_type": "indirect", "least_direct_gap_eV": 2.46, "band_gap_with_spin_orbit_eV": null}, "ground_state": {"method": "r²SCAN+rVV10", "program": "dft", "energy_above_hull_meV_per_atom": 18, "band_gap_eV": 1.18, "magnetic_order": "antiferromagnetic", "kind_of_order_is_decided_in_this_method": false}, "notes_on_the_results": {"notes": ["The remaining notes are on the crystal's structure and ground state.", "The ground state's moments on plutonium are the spins alone, without the orbital moments that spin–orbit coupling brings. The real moments on plutonium, and their order, may be quite different, or they may vanish.", "The magnetic order is undecided, since the orders that were compared may have ended in different structures or states."]}, "run_times": {"this_property": ["HSE06 single point with band energies, 2 runs (18 atoms, 16 k-points, bands at 3 k-points, spin-polarised): 7.4 to 7.6 min each on 32 vCPUs (Intel Xeon).", "PBEsol+U single point, 2 runs (18 atoms, 4 k-points, spin-polarised): 25 to 26 s each on 4 vCPUs (Intel Xeon).", "PBEsol+U search for the lowest filling of the orbitals (18 atoms, 4 k-points, spin-polarised, light settings): 2.6 min on 4 vCPUs (Intel Xeon).", "Together these used 8.2 vCPU-hours."]}}